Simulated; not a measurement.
{"formula": "ScHfTi", "space_group": "Cmcm", "property": "magnetic ground state among collinear orders", "method": {"name": "r²SCAN", "program": "dft", "known_error": "On metals with no moment on V to Ni or in an f shell in our tests, it told rightly whether a magnet has a net moment or is an antiferromagnet in 4 of 7, gave moments to 7 of 18 that have no magnetic order, and made weak magnets' moments several times too large. Its competing phases and elements may have used any of our builds. Put on one zero, their energies agreed within 0.13 meV per atom in nine of ten, but about one magnetic run in fifty ended in another state."}, "notes": ["The values leave out spin–orbit coupling."], "structure": {"cell": {"a": 3.143, "b": 16.514, "c": 4.897}, "sites": [["Sc", "4c", 0, 0.2164, 0.25], ["Hf", "4c", 0, 0.8983, 0.25], ["Ti", "4c", 0, 0.5515, 0.25]], "relaxed_in": "r²SCAN", "starting_structure": "a calculated one from the Alexandria database"}, "values": {"magnetic_order": "none", "kind_of_order_is_decided_in_this_method": true, "net_moment_μB_per_formula_unit": 0.0}, "ground_state": {"method": "r²SCAN", "program": "dft", "energy_above_hull_meV_per_atom": 52}, "notes_on_the_results": {"notes": ["No lower state came from starting with parallel or opposed spins."]}}